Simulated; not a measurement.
{"film": "amorphous In–Ga–Zn oxide (In:Ga:Zn = 2:1:3)", "defect": "an oxygen vacancy", "method": "Plane-wave PAW DFT in VASP 6.6.1, with the potentials In_d, Ga_d_GW, Zn, O and H, at 450 eV, in a periodic amorphous cell of about 72 metal atoms, made self-consistent at the one k-point (¼, ¼, ¼). Each run begins with a rough one in PBEsol, which in a charged cell gives a BRMIX warning, as it starts from neutral atoms. Every run is a single point at a structure that r²SCAN relaxed in our DFT code, in a cell that a learned potential had quenched. A defect's structure is a minimum from a search about one site. It needn't be the lowest there, nor its charge the stable one. The cell has one defect for about 100 O, and a uniform background cancels any charge. Its O are matched to the perfect film's by the least movement, which also names any vacant site, and a distance from the defect is from the nearest of that site and its H. r²SCAN and LAK are meta-GGAs, and HSE06 is a screened hybrid. A hyperfine coupling, as ESR or ENDOR sees it, is between the cell's one unpaired electron and a nucleus, with the atoms at rest, scalar relativity and no spin–orbit coupling. It has an isotropic (Fermi contact) part and a dipolar one, and its principal values include both. The core's polarisation is included for O, and left out for the metals. The nuclear g-factors are 5.586 for ¹H, −0.758 for ¹⁷O, 1.231 for ¹¹⁵In, 1.344 for ⁶⁹Ga and 0.350 for ⁶⁷Zn, from PySCF's table. An atom's spin is that within its own sphere, so the atoms' spins add up to less than one, and H's small sphere holds only about 37% of a neutral H atom's. The spread is the share of the atoms over which the spin lies, by the participation ratio of their spins' sizes. The pattern's standard deviation is that in field of all the ESR lines together, resolved splittings included, from the couplings of all the cell's In, Ga and H, taken as those isotopes, over all directions, at a g of 2 and in a much greater field. It isn't one line's width, and where one nucleus gives most of it, ESR may see separate lines. In, Ga and Zn count as bonded to O within 2.65, 2.35 and 2.5 Å, and to H within 2.45, 2.2 and 2.25, and H to O within 1.3. Sites with no such form, which can be most of them, give no value. Two sites that lead to one form count once, and a quantity is over those that have it in all its methods.", "film's_making": "The film is modelled by 7 cubic, periodic and stoichiometric cells of 162 atoms, with no surface and no hydrogen of their own. A learned potential cooled each from a melt, at 10 K/ps from 1,900 to 700 K, at no pressure. 3 more of this film's cells were dropped for beginning to crystallise. r²SCAN relaxed the cells to zero pressure, though a cube keeps a shear stress of about 1 GPa, and aged them: it put a vacancy (neutral, and +2) or a proton at each O, or a hydride beside each metal atom, relaxed, undid that and relaxed again, and kept any form that was over 0.04 eV lower with no O–O or metal–metal bond. A wider search can still find lower ones. A sputtered or ALD film isn't made so, and its structure may differ.", "known_errors": "Such a form is almost never the stable one, and many sites have none. Of about 2,100, 99% lay over the mean of the two neighbouring charges in HSE06, and a neutral H atom by 1.7 to 3.2 eV. In eight small radicals in r²SCAN, each element's largest principal values were on average within 3% of those of PySCF with all electrons. In another, whose spin lies in a p orbital of O, r²SCAN's isotropic part there was 50% too large, and HSE06's 4%. At a Zn with spin in its d shell, the core's term that is left out can exceed the isotropic coupling. In six defects' cells in r²SCAN, four k-points moved the largest isotropic coupling by at most 3%, though in three the gap closed, so a larger cell, which wasn't tried, might not hold the electron so. LAK's and HSE06's values are at r²SCAN's structure, and would differ at their own. No second code has repeated a film.", "lab_check": "Against the largest principal values at ten nuclei, of interstitial Zn in ZnSe, H in CaF₂, muonium in MgO and the radicals ZnH, GaO and InO, HSE06's median miss was 5%, with eight within 30%, which passes our bars of 15% and three quarters. r²SCAN's was 5%, and LAK's 6%. But the only Ga and In among them, in GaO and InO, were 46 and 68% too small in HSE06, 30 and 44% in r²SCAN, and 10 and 12% in LAK. We found no measured coupling of a vacancy, or in a film.", "summary_of": "Hyperfine couplings", "density_g/cm³": 6.06, "cells": 7, "the standard deviation of the whole ESR pattern at charge +1, in mT": {"values": 17, "how_many_of_those_are_of_a_form_that": {"is shallow in r²SCAN, and may ionise in a larger cell": 9, "is a separate and much higher structure": 1, "lies over another that a wider search found at its site": 3, "relaxes to another structure in HSE06": 1}, "mean": {"r²SCAN": 236.2, "LAK": 243.4, "HSE06": 257.3}, "standard_deviation": {"r²SCAN": 147.1, "LAK": 156.1, "HSE06": 160.8}, "least": {"r²SCAN": 38.9, "LAK": 39.1, "HSE06": 39.1}, "most": {"r²SCAN": 487.4, "LAK": 513.2, "HSE06": 525.2}}, "¹¹⁵In's isotropic coupling at the metal with the most spin at charge +1, in MHz": {"values": 10, "how_many_of_those_are_of_a_form_that": {"is shallow in r²SCAN, and may ionise in a larger cell": 5, "lies over another that a wider search found at its site": 2, "relaxes to another structure in HSE06": 1}, "mean": {"r²SCAN": 3309, "LAK": 3433, "HSE06": 3615}, "standard_deviation": {"r²SCAN": 865, "LAK": 961, "HSE06": 916}, "least": {"r²SCAN": 2050, "LAK": 2058, "HSE06": 2306}, "most": {"r²SCAN": 4747, "LAK": 4999, "HSE06": 5116}}, "⁶⁹Ga's isotropic coupling at the metal with the most spin at charge +1, in MHz": {"values": 6, "how_many_of_those_are_of_a_form_that": {"is a separate and much higher structure": 1, "is shallow in r²SCAN, and may ionise in a larger cell": 3, "lies over another that a wider search found at its site": 1}, "mean": {"r²SCAN": 1283, "LAK": 1347, "HSE06": 1312}, "standard_deviation": {"r²SCAN": 451, "LAK": 477, "HSE06": 452}, "least": {"r²SCAN": 833, "LAK": 850, "HSE06": 838}, "most": {"r²SCAN": 1983, "LAK": 2086, "HSE06": 2040}}}